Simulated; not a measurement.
{"series": "Knocking Br, kicked with any ligands of its own, off hydroxylated monoclinic HfO₂(-111), with 2.3 terminal OH and 2.3 bridging OH per nm², along the normal, after a modification (OH replaced by Br)", "what_changes": "the coverage, and with it the site", "about": "These values are gathered from the members' own records, and the series may have further members that aren't given here. A pair of members is compared in the methods that have both. The methods disagree on it if two put it in opposite orders, each by more than any stated margin, and it's otherwise too close to tell if one is within that margin. Signs are counted likewise. A percentage is null where the mean size is within the margin. Agreement between methods doesn't show that they're right.", "quantities": [{"quantity": "the least kick that takes it off, in eV", "methods_and_checks": ["Molecular dynamics in r²SCAN in VASP, on few k-points, with each threshold found to within 3%. Where surfaces are compared, each has one site, chosen for its few bonds to the host, and beside a foreign atom if any is. It needn't be the easiest site. A group's atoms all get the same velocity, and the threshold for a recoil of just one of them could be quite different. A sample was searched again in other functionals. Three thresholds in r²SCAN were checked against electron-beam damage. A threshold's largest part is the energy to free an atom, which was checked by 24 elements' cohesive energies, without zero-point or spin–orbit terms. In r²SCAN those are a mean of 0.36 eV (6%) off, and the differences between elements 0.51 eV (25%), of which 94% have the right sign. The three thresholds meet the marks that were set beforehand, and those differences miss theirs, of 20%. Neither check has a surface of this sort, so it's unchecked."], "members": [{"member": "1 in the cell, or 0.8 per nm²: Br from atom 122, with 3 bonds to Hf", "note": "Its own record lists doubts.", "r²SCAN": 5.5}, {"member": "4 in the cell, or 3.1 per nm²: Br from atom 117, with 2 bonds to Hf", "note": "Its own record lists doubts.", "r²SCAN": 6.02}]}, {"quantity": "the frozen removal energy, in eV", "methods_and_checks": ["In VASP, on few k-points. The energy to take the kicked atoms far away with every atom frozen, theirs and the slab's, as single points on the r²SCAN structure. The slab and the free atoms are each neutral, and each the lowest that a few starting spins led to. The other methods start from r²SCAN's electronic states, and only rVV10 has long-range dispersion. Nothing relaxes, so it's more than a desorption energy. It can't be measured."], "members": [{"member": "1 in the cell, or 0.8 per nm²: Br from atom 122, with 3 bonds to Hf", "note": "Its own record lists doubts.", "r²SCAN": 5.07, "r²SCAN+rVV10": 5.22, "PBEsol": 5.07, "RPBE": 4.5, "HSE06": 4.92}, {"member": "4 in the cell, or 3.1 per nm²: Br from atom 117, with 2 bonds to Hf", "note": "Its own record lists doubts.", "r²SCAN": 5.12, "r²SCAN+rVV10": 5.31, "PBEsol": 5.2, "RPBE": 4.45, "HSE06": 4.96}], "agreement": {"margin": 0.1, "all methods": {"on_each_member's_sign": {"agree": 2, "disagree": 0}, "on_each_pair's_order": {"agree": 0, "disagree": 0, "too_close_to_tell": 1}}, "r²SCAN+rVV10 against r²SCAN": {"on_each_member's_sign": {"agree": 2, "disagree": 0}, "on_each_pair's_order": {"agree": 0, "disagree": 0, "too_close_to_tell": 1}, "mean_difference": 0.17, "mean_absolute_difference_as_percent_of_the_mean_size": 3.3, "mean_absolute_difference_in_changes_between_members_as_percent_of_their_mean_size": null}, "PBEsol against r²SCAN": {"on_each_member's_sign": {"agree": 2, "disagree": 0}, "on_each_pair's_order": {"agree": 0, "disagree": 0, "too_close_to_tell": 1}, "mean_difference": 0.04, "mean_absolute_difference_as_percent_of_the_mean_size": 0.8, "mean_absolute_difference_in_changes_between_members_as_percent_of_their_mean_size": null}, "RPBE against r²SCAN": {"on_each_member's_sign": {"agree": 2, "disagree": 0}, "on_each_pair's_order": {"agree": 0, "disagree": 0, "too_close_to_tell": 1}, "mean_difference": -0.62, "mean_absolute_difference_as_percent_of_the_mean_size": 12.2, "mean_absolute_difference_in_changes_between_members_as_percent_of_their_mean_size": null}, "HSE06 against r²SCAN": {"on_each_member's_sign": {"agree": 2, "disagree": 0}, "on_each_pair's_order": {"agree": 0, "disagree": 0, "too_close_to_tell": 1}, "mean_difference": -0.155, "mean_absolute_difference_as_percent_of_the_mean_size": 3.0, "mean_absolute_difference_in_changes_between_members_as_percent_of_their_mean_size": null}}}]}